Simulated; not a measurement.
{"formula": "CrCo5Al4", "space_group": "P4/mmm", "property": "magnetocrystalline anisotropy and orbital moments", "method": {"name": "r²SCAN with spin–orbit coupling, in the projected form, by second variation, summed by tetrahedra", "program": "dft", "known_error": "On 20 ferromagnetic metals in our tests, given their measured structures and orders, it had the measured easy direction for 16 and the anisotropy constant within a factor of two for 10, but another order can reverse its sign. r²SCAN has no unique form for spins that can tilt. On 60 random magnets with small cells, in the DFT code but with smearing, older PAW data and coarser k-meshes, the spin–orbit part in its multicollinear form, which we trust less, differed from the projected form's by a median of 21%, and had the other sign for 6. In the projected form, second variation came within 10% of self-consistent runs for 56 of the 58 of those that had both."}, "notes": ["These values belong to the calculated collinear order, which may well not be the real one, and another order would have others.", "The anisotropy is for 0 K, and includes the dipolar energy. We haven't tested the orbital moments against measurements.", "An element's sites are numbered as they come in the structure.", "The remaining notes are on the crystal's structure and ground state.", "r²SCAN puts the magnetic metals Cr, Fe and Co too low in energy beside many of their compounds, so one that has been made can seem unstable, most of all where that element is among its competing phases.", "r²SCAN can give a metal moments that are too large, or that the real one lacks, and can choose the wrong order."], "caution": "The crystal's structure or ground state is in some doubt; see the notes after the results.", "structure": {"cell": {"a": 2.824, "c": 14.262}, "sites": [["Cr", "1a", 0, 0, 0], ["Co", "1d", 0.5, 0.5, 0.5], ["Co", "2h", 0.5, 0.5, 0.0985], ["Co", "2h", 0.5, 0.5, 0.3016], ["Al", "2g", 0, 0, 0.1995], ["Al", "2g", 0, 0, 0.4003]], "relaxed_in": "r²SCAN", "starting_structure": "a calculated one from the Alexandria database"}, "values": {"anisotropy_constant_MJ_per_m3": -0.06, "anisotropy_energy_meV_per_magnetic_atom": -0.014, "easy_plane_at_right_angles_to": "c", "direction_is_clear_of_the_k_point_error": true, "field_that_turns_it_out_of_the_plane_T": 0.39, "spin_magnetisation_T": 0.38, "orbital_moments_μB": {"spins along c": {"Co1": 0.004, "Co2": 0.03, "Co3": 0.006}, "spins along a": {"Co1": 0.007, "Co2": 0.032, "Co3": 0.002}}}, "ground_state": {"method": "r²SCAN", "program": "dft", "energy_above_hull_meV_per_atom": 43, "magnetic_order": "ferromagnetic", "kind_of_order_is_decided_in_this_method": false}, "notes_on_the_results": {"notes": ["Spin–orbit coupling is added to the collinear state by second variation. In r²SCAN the spin moments within atomic spheres are Cr 1.59, Co1 0.32, Co2 1.16, Co3 −0.07, Al1 −0.03 μB. The magnetic atoms are taken to be those of Cr and Co2.", "The spins lie in the plane at right angles to c. Along c they cost 0.0142 meV per magnetic atom more, so K = −0.060 MJ/m³, to within about 0.015 from the k-points and how they are summed.", "In meV per magnetic atom, the energy along a less that along c is made of +0.0160 from spin–orbit coupling in second variation with smearing, −0.0005 from removing the smearing and −0.0297 from the dipolar fields between the atoms (without a sample's shape). Half the change in each element's spin–orbit energy is Cr +0.0133, Co +0.0024, Al +0.0004. That splits what two elements cause together equally between them, and would add up to the first part if second order were exact.", "Orbital moments are means over a site's atoms, projected on orthogonalised (Löwdin) atomic orbitals, in second variation, and positive where parallel to the atom's spin.", "As a magnet it has no easy axis, and so no magnetic hardness.", "The dipolar part is summed over the spin density of the run without spin–orbit coupling. It leaves out each atom's field on itself, taking an atom to be all the points that lie nearest to it. With touching spheres as the atoms, it would be −0.0293 meV per magnetic atom, in place of −0.0297.", "In its projected form, r²SCAN sees the spin density only along the direction that is being tested, so a tilt of the spins away from that direction has no exchange field.", "The finest k-mesh has 4,056 points. The directions' energies are summed on it by tetrahedra, which have no smearing but converge more slowly with the k-mesh. The density, the spin and orbital moments and the elements' shares have a Gaussian smearing of 0.1 eV. The PAW data and the cutoff, of 561 eV, are the defaults of the DFT code.", "The remaining notes are on the crystal's structure and ground state.", "The magnetic order is undecided, since the lowest states are too close to rank with confidence."]}, "run_times": {"this_property": ["r²SCAN single point (10 atoms, 507 k-points, spin-polarised): 29 s on 4 vCPUs (Intel Xeon).", "NumPy and SciPy, dipolar sum over the spin density: 6 s on 4 vCPUs (Intel Xeon).", "r²SCAN single point with force-theorem magnetic anisotropy, continued from the converged state (10 atoms, 507 k-points, 4,056-point k-mesh for the non-self-consistent bands, spin-polarised): 3.9 min on 4 vCPUs (Intel Xeon).", "Together these used 18 vCPU-minutes."]}}